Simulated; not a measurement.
{"film": "amorphous In–Ga–Zn oxide (In:Ga:Zn = 4:2:3)", "defect": "one added H", "method": "Plane-wave PAW DFT in VASP 6.6.1, with the potentials In_d, Ga_d_GW, Zn, O and H, at 450 eV, in a periodic amorphous cell of about 72 metal atoms, made self-consistent at the one k-point (¼, ¼, ¼). Each run begins with a rough one in PBEsol, which in a charged cell gives a BRMIX warning, as it starts from neutral atoms. Every run is a single point at a structure that r²SCAN relaxed in our DFT code, in a cell that a learned potential had quenched. A defect's structure is a minimum from a search about one site. It needn't be the lowest there, nor its charge the stable one. The cell has one defect for about 100 O, and a uniform background cancels any charge. Its O are matched to the perfect film's by the least movement, which also names any vacant site, and a distance from the defect is from the nearest of that site and its H. r²SCAN and LAK are meta-GGAs, and HSE06 is a screened hybrid. A shift is a core electron's binding energy, as XPS sees it, less its element's mean in the perfect cell. An initial-state shift has no hole, and is that of the depth of r²SCAN's 1s level, for the metals too. A shift with the hole comes from the cost in total energy of taking an electron from one atom's O 1s, In 3d, Ga 2p or Zn 2p shell and out of the cell, while the valence electrons relax, without spin, and the atoms and the other core electrons are held. That cost less the 1s level's depth is set against its mean over eight O, or two atoms of that metal, drawn at random from the perfect cell, and the difference is added to the initial-state shift. A defect's cell is aligned with the perfect one on the levels of the half of the atoms that lie furthest from the defect. The atoms described are any hydroxyl's O, the nearest metal to any H on metal and, where electrons are trapped, the nearby metal or pair of metals whose spheres gain most s electrons in r²SCAN. Beside an H, those must also match the metals that hold the electrons in our DFT code. If that leaves no O or no metal, the most changed one is added, which is that within 4 Å whose 1s level the defect moves most, up or down. In, Ga and Zn count as bonded to O within 2.65, 2.35 and 2.5 Å, and to H within 2.45, 2.2 and 2.25, and H to O within 1.3. Sites with no such form, which can be most of them, give no value. Two sites that lead to one form count once, and a quantity is over those that have it in all its methods.", "film's_making": "The film is modelled by 6 cubic, periodic and stoichiometric cells of 168 atoms, with no surface and no hydrogen of their own. A learned potential cooled each from a melt, at 10 K/ps from 1,900 to 700 K, at no pressure. 2 more of this film's cells were dropped for beginning to crystallise. r²SCAN relaxed the cells to zero pressure, though a cube keeps a shear stress of about 1 GPa, and aged them: it put a vacancy (neutral, and +2) or a proton at each O, or a hydride beside each metal atom, relaxed, undid that and relaxed again, and kept any form that was over 0.04 eV lower with no O–O or metal–metal bond. A wider search can still find lower ones. A sputtered or ALD film isn't made so, and its structure may differ.", "known_errors": "An initial-state shift can have the wrong sign beside a defect: in our first 450 or so defects, r²SCAN's hole added 0.4 to 1.0 eV at a hydroxyl, and took 0.3 to 1.0 eV from a metal with trapped electrons, 0.2 ± 0.1 from a hydride's metal and 0.1 ± 0.2 from an O beside a vacancy. Beside a charged defect that was alone, with no free carriers, the shifts would be roughly 0.2 eV higher for each positive charge and lower for each negative one, which can be 100% of them, and that isn't added. The few drawn atoms leave the zero of the shifts with a hole unsure by about 0.04 eV, or 8% of a shift of 0.5 eV. In five defects' cells, a cutoff of 600 eV or four k-points moved r²SCAN's shifts by at most 0.01 eV, or 2% of their mean size. Between gases, such shifts were within about 5% of those of PySCF with all electrons, though each metal had only two or three gases. No larger cell was tried, and no second code has repeated a film.", "lab_check": "Against hydroxyls' measured O 1s shifts in eight crystalline hydroxides and oxyhydroxides, r²SCAN's were 14% (0.16 eV) off on average, mostly too small, which passes our bar of 25%. LAK's and HSE06's were 12% off. In amorphous InGaZnO₄, ZnGa₂O₄ and ZnAl₂O₄, seven separations of O 1s from a metal's line, less the same in that metal's own oxide, were 92% (0.23 eV) off in r²SCAN, which misses that bar, though the sources themselves scatter by 0.1 to 0.3 eV. The shifts of metal–metal bonds in GaSe and InSe had the right sign and were 33% too small, but are too few for a test. No shift at a vacancy or a hydride was checked.", "summary_of": "XPS shifts", "density_g/cm³": 6.04, "cells": 6, "the Ga 2p shift of a metal with a share of the trapped electrons at charge −1 (with two electrons trapped on metals), with the hole, in eV": {"values": 4, "how_many_of_those_are_of_a_form_that": {"lies over another that a wider search found at its site": 1, "is of a sort that in HSE06 is almost never as stable as charge +1, except in Ga-rich films with no In": 4, "leaves a lasting rearrangement of the film": 1}, "mean": {"r²SCAN": -0.35, "LAK": -0.39, "HSE06": -0.38}, "standard_deviation": {"r²SCAN": 0.19, "LAK": 0.23, "HSE06": 0.19}, "least": {"r²SCAN": -0.55, "LAK": -0.66, "HSE06": -0.58}, "most": {"r²SCAN": -0.15, "LAK": -0.16, "HSE06": -0.17}}, "the In 3d shift of a metal with a share of the trapped electrons at charge −1 (with two electrons trapped on metals), with the hole, in eV": {"values": 30, "how_many_of_those_are_of_a_form_that": {"is shallow in r²SCAN, and may ionise in a larger cell": 21, "is of a sort that in HSE06 is almost never as stable as charge +1, except in Ga-rich films with no In": 30, "leaves a lasting rearrangement of the film": 13, "lies over another that a wider search found at its site": 1}, "mean": {"r²SCAN": -0.46, "LAK": -0.5, "HSE06": -0.53}, "standard_deviation": {"r²SCAN": 0.28, "LAK": 0.29, "HSE06": 0.32}, "least": {"r²SCAN": -0.98, "LAK": -1.06}, "most": {"r²SCAN": 0.09, "LAK": 0.1, "HSE06": 0.09}, "mean_by_the_atom's_neighbours,_or_for_a_hydroxyl's_H_by_its_O's": {"3 O (9 values)": {"r²SCAN": -0.45, "LAK": -0.48, "HSE06": -0.5}, "4 O (16 values)": {"r²SCAN": -0.47, "LAK": -0.51, "HSE06": -0.54}, "5 O (5 values)": {"r²SCAN": -0.47, "LAK": -0.49, "HSE06": -0.56}}}, "the In 3d shift of the most changed metal within 4 Å at charge +1, with the hole, in eV": {"values": 10, "how_many_of_those_are_of_a_form_that": {"leaves a lasting rearrangement of the film": 2, "relaxes to another structure in HSE06": 2}, "mean": {"r²SCAN": 0.15, "LAK": 0.15, "HSE06": 0.17}, "standard_deviation": {"r²SCAN": 0.3, "LAK": 0.3, "HSE06": 0.31}, "least": {"r²SCAN": -0.42, "LAK": -0.43, "HSE06": -0.43}, "most": {"r²SCAN": 0.39, "LAK": 0.39, "HSE06": 0.42}, "mean_by_the_atom's_neighbours,_or_for_a_hydroxyl's_H_by_its_O's": {"5 O (6 values)": {"r²SCAN": 0.17, "LAK": 0.16, "HSE06": 0.19}, "6 O (3 values)": {"r²SCAN": 0.06, "LAK": 0.06, "HSE06": 0.07}}}, "the In 3d shift of the nearest metal to an H on metal at charge −1, with the hole, in eV": {"values": 14, "how_many_of_those_are_of_a_form_that": {"is of a sort that usually isn't the lowest at this charge": 14, "leaves a lasting rearrangement of the film": 3}, "mean": {"r²SCAN": -0.08, "LAK": -0.08, "HSE06": -0.08}, "standard_deviation": {"r²SCAN": 0.2, "LAK": 0.21, "HSE06": 0.21}, "least": {"r²SCAN": -0.42, "LAK": -0.44, "HSE06": -0.46}, "most": {"r²SCAN": 0.23, "LAK": 0.24, "HSE06": 0.26}, "mean_by_the_atom's_neighbours,_or_for_a_hydroxyl's_H_by_its_O's": {"4 O and 1 H (6 values)": {"r²SCAN": -0.07, "LAK": -0.09, "HSE06": -0.08}, "5 O and 1 H (8 values)": {"r²SCAN": -0.08, "LAK": -0.08, "HSE06": -0.09}}}, "the O 1s shift of a hydroxyl's O at charge +1, with the hole, in eV": {"values": 24, "how_many_of_those_are_of_a_form_that": {"lies over another that a wider search found at its site": 3, "leaves a lasting rearrangement of the film": 5, "relaxes to another structure in HSE06": 2}, "mean": {"r²SCAN": 1.39, "LAK": 1.53, "HSE06": 1.41}, "standard_deviation": {"r²SCAN": 0.35, "LAK": 0.37, "HSE06": 0.36}, "least": {"r²SCAN": 0.64, "LAK": 0.76, "HSE06": 0.62}, "most": {"r²SCAN": 1.94, "LAK": 2.13, "HSE06": 1.98}, "mean_by_the_atom's_neighbours,_or_for_a_hydroxyl's_H_by_its_O's": {"In2Zn (6 values)": {"r²SCAN": 1.32, "LAK": 1.43, "HSE06": 1.34}, "In3 (4 values)": {"r²SCAN": 1.58, "LAK": 1.74, "HSE06": 1.61}, "InZn2 (6 values)": {"r²SCAN": 1.58, "LAK": 1.72, "HSE06": 1.6}}}, "the O 1s shift of a hydroxyl's O at charge −1 (with two electrons trapped on metals), with the hole, in eV": {"values": 24, "how_many_of_those_are_of_a_form_that": {"is shallow in r²SCAN, and may ionise in a larger cell": 16, "is of a sort that in HSE06 is almost never as stable as charge +1, except in Ga-rich films with no In": 24, "leaves a lasting rearrangement of the film": 10, "lies over another that a wider search found at its site": 2}, "mean": {"r²SCAN": 1.13, "LAK": 1.25, "HSE06": 1.12}, "standard_deviation": {"r²SCAN": 0.43, "LAK": 0.44, "HSE06": 0.44}, "least": {"r²SCAN": 0.53, "LAK": 0.62, "HSE06": 0.51}, "most": {"r²SCAN": 2.08, "LAK": 2.2, "HSE06": 2.09}, "mean_by_the_atom's_neighbours,_or_for_a_hydroxyl's_H_by_its_O's": {"GaZn (3 values)": {"r²SCAN": 1.29, "LAK": 1.4, "HSE06": 1.29}, "In2 (4 values)": {"r²SCAN": 0.88, "LAK": 1.02, "HSE06": 0.88}, "In2Zn (6 values)": {"r²SCAN": 1.17, "LAK": 1.29, "HSE06": 1.17}, "In3 (3 values)": {"r²SCAN": 1.03, "LAK": 1.15, "HSE06": 1.03}, "InZn2 (4 values)": {"LAK": 1.34, "HSE06": 1.19}}}, "the O 1s shift of the most changed O within 4 Å at charge −1, with the hole, in eV": {"values": 24, "how_many_of_those_are_of_a_form_that": {"is of a sort that usually isn't the lowest at this charge": 24, "leaves a lasting rearrangement of the film": 7}, "mean": {"r²SCAN": -0.34, "LAK": -0.35, "HSE06": -0.35}, "standard_deviation": {"r²SCAN": 0.44, "LAK": 0.45, "HSE06": 0.45}, "least": {"r²SCAN": -1.13, "LAK": -1.15, "HSE06": -1.22}, "most": {"r²SCAN": 0.58, "LAK": 0.61, "HSE06": 0.6}}, "the Zn 2p shift of a metal with a share of the trapped electrons at charge −1 (with two electrons trapped on metals), with the hole, in eV": {"values": 5, "how_many_of_those_are_of_a_form_that": {"is shallow in r²SCAN, and may ionise in a larger cell": 4, "leaves a lasting rearrangement of the film": 2, "is of a sort that in HSE06 is almost never as stable as charge +1, except in Ga-rich films with no In": 5, "lies over another that a wider search found at its site": 1}, "mean": {"r²SCAN": -0.08, "LAK": -0.15, "HSE06": -0.18}, "standard_deviation": {"r²SCAN": 0.3, "LAK": 0.33, "HSE06": 0.32}, "least": {"r²SCAN": -0.37, "LAK": -0.48, "HSE06": -0.49}, "most": {"r²SCAN": 0.36, "LAK": 0.32, "HSE06": 0.3}}, "the Zn 2p shift of the most changed metal within 4 Å at charge +1, with the hole, in eV": {"values": 11, "how_many_of_those_are_of_a_form_that": {"lies over another that a wider search found at its site": 2, "leaves a lasting rearrangement of the film": 3}, "mean": {"r²SCAN": 0.3, "LAK": 0.32, "HSE06": 0.31}, "standard_deviation": {"r²SCAN": 0.21, "LAK": 0.22, "HSE06": 0.23}, "least": {"r²SCAN": -0.01, "LAK": 0.01, "HSE06": -0.03}, "most": {"r²SCAN": 0.71, "LAK": 0.77, "HSE06": 0.75}}, "the Zn 2p shift of the nearest metal to an H on metal at charge −1, with the hole, in eV": {"values": 8, "how_many_of_those_are_of_a_form_that": {"is of a sort that usually isn't the lowest at this charge": 8, "leaves a lasting rearrangement of the film": 4}, "mean": {"r²SCAN": -0.01, "LAK": -0.03, "HSE06": -0.05}, "standard_deviation": {"r²SCAN": 0.17, "LAK": 0.18, "HSE06": 0.19}, "least": {"r²SCAN": -0.35, "LAK": -0.39, "HSE06": -0.41}, "most": {"r²SCAN": 0.15, "LAK": 0.15, "HSE06": 0.18}, "mean_by_the_atom's_neighbours,_or_for_a_hydroxyl's_H_by_its_O's": {"3 O and 1 H (5 values)": {"r²SCAN": 0.09, "LAK": 0.09, "HSE06": 0.07}, "4 O and 1 H (3 values)": {"r²SCAN": -0.19, "LAK": -0.22, "HSE06": -0.24}}}, "the change from the perfect film in the mean initial-state shift of the O other than a hydroxyl's within 4 Å of the defect at charge +1, in eV": {"values": 24, "how_many_of_those_are_of_a_form_that": {"lies over another that a wider search found at its site": 3, "leaves a lasting rearrangement of the film": 5, "relaxes to another structure in HSE06": 2}, "mean": {"r²SCAN": 0.09}, "standard_deviation": {"r²SCAN": 0.08}, "least": {"r²SCAN": -0.1}, "most": {"r²SCAN": 0.22}}, "the change from the perfect film in the mean initial-state shift of the O other than a hydroxyl's within 4 Å of the defect at charge −1 (with two electrons trapped on metals), in eV": {"values": 24, "how_many_of_those_are_of_a_form_that": {"is shallow in r²SCAN, and may ionise in a larger cell": 16, "is of a sort that in HSE06 is almost never as stable as charge +1, except in Ga-rich films with no In": 24, "leaves a lasting rearrangement of the film": 10, "lies over another that a wider search found at its site": 2}, "mean": {"r²SCAN": -0.08}, "standard_deviation": {"r²SCAN": 0.11}, "least": {"r²SCAN": -0.22}, "most": {"r²SCAN": 0.13}}, "the change from the perfect film in the mean initial-state shift of the O within 4 Å of the defect at charge −1, in eV": {"values": 24, "how_many_of_those_are_of_a_form_that": {"is of a sort that usually isn't the lowest at this charge": 24, "leaves a lasting rearrangement of the film": 7}, "mean": {"r²SCAN": -0.13}, "standard_deviation": {"r²SCAN": 0.08}, "least": {"r²SCAN": -0.26}, "most": {"r²SCAN": 0.07}}, "the change from the perfect film in the number of the cell's O other than a hydroxyl's with an initial-state shift of over +0.8 eV at charge +1": {"values": 24, "how_many_of_those_are_of_a_form_that": {"lies over another that a wider search found at its site": 3, "leaves a lasting rearrangement of the film": 5, "relaxes to another structure in HSE06": 2}, "mean": {"r²SCAN": 0.25}, "standard_deviation": {"r²SCAN": 0.85}, "least": {"r²SCAN": -1.0}, "most": {"r²SCAN": 2.0}}, "the change from the perfect film in the number of the cell's O other than a hydroxyl's with an initial-state shift of over +0.8 eV at charge −1 (with two electrons trapped on metals)": {"values": 24, "how_many_of_those_are_of_a_form_that": {"is shallow in r²SCAN, and may ionise in a larger cell": 16, "is of a sort that in HSE06 is almost never as stable as charge +1, except in Ga-rich films with no In": 24, "leaves a lasting rearrangement of the film": 10, "lies over another that a wider search found at its site": 2}, "mean": {"r²SCAN": -0.67}, "standard_deviation": {"r²SCAN": 1.37}, "least": {"r²SCAN": -3.0}, "most": {"r²SCAN": 2.0}}, "the change from the perfect film in the number of the cell's O with an initial-state shift of over +0.8 eV at charge −1": {"values": 24, "how_many_of_those_are_of_a_form_that": {"is of a sort that usually isn't the lowest at this charge": 24, "leaves a lasting rearrangement of the film": 7}, "mean": {"r²SCAN": -0.42}, "standard_deviation": {"r²SCAN": 0.83}, "least": {"r²SCAN": -2.0}, "most": {"r²SCAN": 1.0}}}